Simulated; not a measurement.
{"formula": "Sc4GaN2S", "space_group": "P-6m2", "property": "optical response and colour of a metal", "method": {"name": "r²SCAN", "program": "dft", "known_error": "In our tests on 21 metals, its reflectance near 633 nm missed the measured one by 4 percentage points in the median, but by 19 to 28 in copper, TiN and AuAl₂, and in an earlier test by 38 in VN."}, "notes": ["The spectrum is that of independent particles, without local fields or spin–orbit coupling. The free electrons' damping isn't calculated, but taken as 0.1 eV. The transitions between bands are smeared by 0.1 eV, and their lifetimes, which would smooth peaks and dips, are left out.", "A reflectance is a flat surface's at normal incidence, and the colour is that of its mirror reflection in daylight. They and ε are means over polarisations. The film is free-standing and has that mean ε, and the sunlight is AM1.5G. The sphere is far smaller than the wavelength, and a value for a range is a mean over photon energy.", "The lowest plasmon is taken as the first energy at which ε₁ rises through zero with an ε₂ under 2, or under 5 if that zero is sharp. The strongest peak of energy loss can lie far higher."], "values": {"unscreened_plasma_energy_of_free_electrons_eV": 3.43, "least_unscreened_plasma_energy_over_polarisations_eV": 1.12, "polarisation_of_plasmon_and_onset": "across c", "lowest_plasmon_eV": 7.59, "interband_onset_eV": null, "reflectance_percent": {"450 nm": 37, "550 nm": 40, "633 nm": 38, "650 nm": 38}, "permittivity_at_633_nm": {"ε1": 4.6, "ε2": 9.2}, "interband_ε2": {"0.5 eV": 16, "0.75 eV": 16, "1 eV": 14, "1.25 eV": 20, "1.5 eV": 10, "2 eV": 9.3, "3 eV": 6.7, "5 eV": 7.9}, "colour_CIELAB": {"L*": 69, "a*": -4, "b*": 3, "C*": 5}, "sunlight_absorbed_by_an_opaque_piece_percent": 54, "daylight_through_a_10_nm_film_percent": 37, "width_of_hyperbolic_range_eV": 0.0, "absorption_of_a_small_sphere_in_water_um2_per_um3": {"400 to 700 nm": 22, "700 to 1350 nm": 7.9}, "mean_interband_ε2_from_800_to_2500_nm": 16}, "structure": {"cell": {"a": 3.301, "c": 12.795}, "sites": [["Sc", "2g", 0, 0, 0.3617], ["Sc", "2h", "1/3", "2/3", 0.1733], ["Ga", "1a", 0, 0, 0], ["N", "2i", "2/3", "1/3", 0.2701], ["S", "1d", "1/3", "2/3", 0.5]], "relaxed_in": "r²SCAN", "starting_structure": "a calculated one from the Open Quantum Materials Database"}, "ground_state": {"method": "r²SCAN", "program": "dft", "energy_above_hull_meV_per_atom": 79, "magnetic_order": "none"}, "notes_on_the_results": {"notes": ["The free electrons' plasma energy is 3.43 eV (4.1 across c and 1.1 along c). The plasmon is given for light polarised across c, where the crystal conducts best. That polarisation's ε₁ first rises through zero at 0.95 eV, but with an ε₂ of 17 that is too damped to count as a plasmon. The lowest zero that is sharp, or has little loss, is the plasmon at 7.59 eV. By axis, the lowest plasmons are: 7.59 eV (a zero at 0.95 eV is too damped) across c and none under 8 eV (a zero at 0.58 eV is too damped) along c.", "Up to 8 eV, the mean ε₂ of the transitions between bands has local peaks of 22 at 1.2 eV, 12 at 2.4 eV and 8.9 at 5.5 eV. For light polarised across c, the ε₂ of the transitions between bands is already over 1 at 0.3 eV, the lowest energy that is looked at, so no onset is given. A clear window, in which it stays under 1 just above the plasmon, is looked for only where the plasmon lies under 5 eV.", "At 633 nm, depending on the polarisation, it reflects 36% across c and 41% along c, a contrast of 5 points.", "Between 0.5 and 5 eV, a small sphere of it in water absorbs with its most prominent peak at 3.04 eV, where its cross-section for each volume is 30 μm² per μm³ and ε is 1.5 + 6.0i for the polarisation that absorbs most. By 5 eV that cross-section has risen further, to 38. The sphere's plasmon needs ε₁ near −3.5 and a small ε₂.", "From 1.16 eV to 1.89 eV, ε₁ is negative for one polarisation and positive for another, and that is the widest of several such stretches. But to count as hyperbolic it has to be larger in size than ε₂ in both, and no such range is 0.05 eV wide. Within that stretch it comes nearest at 1.40 eV, where ε is −10 + 14i across c and 14 + 7.9i along c."]}, "run_times": {"this_property": ["r²SCAN single point with independent-particle optics (8 atoms, 676 k-points, 96 bands, k·p interpolation between the k-points): 56 s on 4 vCPUs (AMD EPYC)."]}}